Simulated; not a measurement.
{"formula": "SrMgSn", "space_group": "Pnma", "property": "relaxed structure and formation energy", "method": {"name": "r²SCAN", "program": "dft", "known_error": "On alloys and other crystals with few anions or none in our tests, it missed measured formation enthalpies by 0.05 eV per atom and volumes by 1.5% on average."}, "notes": ["A learned potential took the relaxation's first steps, and DFT finished it. No distortion of lower symmetry was looked for, except any that an order of spins or orbitals brings, so the crystal may be unstable against one.", "The values with spin–orbit coupling rest on a further run, with no atom moved. All the others leave it out.", "The hull is built from a list of measured and predicted phases of these elements, in the same method. Most of those were relaxed by a learned potential and then loosely by DFT, which in a few left the potential's cell as it was."], "caution": "Some of these results are doubtful; see the notes after them.", "structure": {"cell": {"a": 8.207, "b": 4.887, "c": 8.863}, "sites": [["Sr", "4c", 0.011, 0.25, 0.1892], ["Mg", "4c", 0.1469, 0.25, 0.5674], ["Sn", "4c", 0.2788, 0.25, 0.8929]], "relaxed_in": "r²SCAN", "before_relaxation": {"source": "a measured one from the Crystallography Open Database", "space_group": "Pnma", "cell": {"a": 8.18, "b": 4.92, "c": 8.75}, "sites": [["Sr", "4c", 0.011, 0.25, 0.188], ["Mg", "4c", 0.144, 0.25, 0.566], ["Sn", "4c", 0.278, 0.25, 0.892]]}}, "values": {"formation_energy_eV_per_atom": -0.667, "energy_above_hull_meV_per_atom": 0, "cohesive_energy_eV_per_atom": 2.92, "band_gap_eV": 0.0, "states_at_fermi_level_per_eV_per_atom": 0.018, "unenhanced_sommerfeld_coefficient_mJ_per_K2_per_mol_of_atoms": 0.04, "density_g_per_cm3": 4.31, "volume_Å3_per_atom": 29.63, "magnetic_order": "none", "formation_energy_with_spin_orbit_eV_per_atom": -0.669, "band_gap_with_spin_orbit_eV": 0.0, "states_at_fermi_level_with_spin_orbit_per_eV_per_atom": 0.03, "dimensions_of_bonding": 3, "is_polar": false, "nearest_neighbours_Å": {"Mg–Sn": 2.96, "Sr–Sn": 3.42}, "neighbours": {"Sr": "5 Sn (1 at 3.42 and 4 at 3.49 Å), 6 Mg at 3.51 to 3.88 Å and 4 Sr (2 at 4.15 and 2 at 4.24 Å) [1 more Sn at 4.17 Å]", "Mg": "4 Sn (2 at 2.96, 1 at 3.04 and 1 at 3.08 Å), 6 Sr at 3.51 to 3.88 Å and 2 Mg at 3.64 Å", "Sn": "4 Mg (2 at 2.96, 1 at 3.04 and 1 at 3.08 Å) and 5 Sr (1 at 3.42 and 4 at 3.49 Å) [1 more Sr at 4.17 Å]"}, "lowest_mixture_of_other_formulas": [{"formula": "Sr3Mg4Sn4", "space_group": "Immm", "share_of_atoms": 0.749, "formation_energy_eV_per_atom": -0.601, "structure_is_from": "Alexandria"}, {"formula": "Sr2Sn", "space_group": "Pnma", "share_of_atoms": 0.183, "formation_energy_eV_per_atom": -0.753, "structure_is_from": "the Materials Project"}, {"formula": "Sr2Mg17", "space_group": "P6_3/mmc", "share_of_atoms": 0.068, "formation_energy_eV_per_atom": -0.053, "structure_is_from": "the Materials Project"}], "energy_above_that_mixture_meV_per_atom": -76}, "measured": ["Measured at an unlisted temperature: a = 8.180 Å, b = 4.920 Å and c = 8.750 Å (Eisenmann et al., Zeitschrift für anorganische und allgemeine Chemie 391, 241, 1972; COD 1523525). The relaxed volume is 0.9% larger. In the measured cell, the relaxed fractional coordinates put every atom within 0.03 Å of its measured place.", "Measured: volume 29.35 Å³/atom (diffraction)."], "notes_on_the_results": {"notes": ["The states at the Fermi level are averaged over about 0.1 eV. The mesh of k-points doesn't resolve so few, so they and the Sommerfeld coefficient are only rough.", "The formation energy is relative to fcc Sr (ferromagnetic in r²SCAN, unlike the real metal; the moments lower it by about 8 meV per atom), hcp Mg and grey Sn.", "Another structure of this formula, one from Alexandria in space group P4/nmm, lies 2 meV per atom above the crystal, which counts as a tie, and its volume is about 2% larger.", "The relaxed crystal is itself among the listed phases, one from the Materials Project, and the Materials Project or the COD lists a sample in its space group.", "No moments survive from a start with parallel spins.", "Any gap is under 0.05 eV, as the valence and conduction bands touch or nearly do.", "With spin–orbit coupling it has no gap, as the valence and conduction bands overlap by at least 0.04 eV. Without it there is none, as they touch.", "Its bands, in r²SCAN, touch or overlap only slightly, and that functional can close a real gap."]}, "run_times": {"relaxation_and_ground_state": ["r²SCAN single point, 4 runs (12 atoms): from 4 s (45 k-points, light settings) to 20 s (45 k-points, spin-polarised) on 4 vCPUs (AMD EPYC), summing to 48 s.", "r²SCAN relaxation (12 atoms, 54 k-points, 4 steps): 11 s on 16 vCPUs (AMD EPYC).", "r²SCAN single point with band energies, 2 runs (12 atoms, 60 k-points): 13 s (bands at 87 k-points) and 45 s (bands at 392 k-points) on 16 vCPUs (AMD EPYC).", "r²SCAN single point with band energies, 2 runs (12 atoms, 60 k-points): 11 s (bands at 14 k-points) and 14 s (bands at 29 k-points) on 4 vCPUs (AMD EPYC).", "r²SCAN single point with density of states (12 atoms, 54 k-points, 432-point k-mesh for the density of states): 10 s on 16 vCPUs (AMD EPYC).", "r²SCAN+SOC single point with density of states (12 atoms, 54 k-points, 432-point k-mesh for the density of states): 2.1 min on 16 vCPUs (AMD EPYC).", "r²SCAN+SOC single point with band energies (12 atoms, 54 k-points, bands at 15 k-points): 45 s on 16 vCPUs (AMD EPYC).", "Together these used 72 vCPU-minutes."]}}